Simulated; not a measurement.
{"formula": "Ge3Sb4O12", "space_group": "I-43d", "property": "relaxed structure and formation energy", "method": {"name": "r²SCAN", "program": "dft", "known_error": "On oxides and halides in our tests, it missed measured formation enthalpies by 0.07 eV per atom and volumes by 1% on average. Its competing phases and elements may have used any of our builds. Put on one zero, their energies agreed within 0.13 meV per atom in nine of ten, but about one magnetic run in fifty ended in another state."}, "notes": ["A learned potential took the relaxation's first steps, and DFT finished it. No distortion of lower symmetry was looked for, except any that an order of spins or orbitals brings, so the crystal may be unstable against one.", "The values with spin–orbit coupling rest on a further run, with no atom moved. All the others leave it out.", "The hull is built from a list of measured and predicted phases of these elements, in the same method. Most of those were relaxed by a learned potential and then loosely by DFT, which in a few left the potential's cell as it was.", "Our list of phases has no other structure of this formula, so none was compared.", "The gap in r²SCAN is typically 20 to 30% too narrow, by our tests."], "structure": {"cell": {"a": 10.553}, "sites": [["Ge", "12a", 0.375, 0, 0.25], ["Sb", "16c", 0.0979, 0.0979, 0.0979], ["O", "48e", 0.0337, 0.1189, 0.6786]], "relaxed_in": "r²SCAN", "before_relaxation": {"source": "a calculated one from the Materials Project", "space_group": "I-43d", "cell": {"a": 10.503}, "sites": [["Ge", "12a", 0.375, 0, 0.25], ["Sb", "16c", 0.0961, 0.0961, 0.0961], ["O", "48e", 0.0336, 0.1204, 0.6787]]}}, "values": {"formation_energy_eV_per_atom": -1.593, "energy_above_hull_meV_per_atom": 8, "cohesive_energy_eV_per_atom": 4.54, "band_gap_eV": 4.01, "gap_is_direct": false, "least_direct_gap_eV": 4.03, "density_g_per_cm3": 5.07, "volume_Å3_per_atom": 15.46, "magnetic_order": "none", "formation_energy_with_spin_orbit_eV_per_atom": -1.584, "band_gap_with_spin_orbit_eV": 3.98, "least_direct_gap_with_spin_orbit_eV": 4.0, "dimensions_of_bonding": 3, "is_polar": false, "nearest_neighbours_Å": {"Ge–O": 1.75, "Sb–O": 2.01}, "neighbours": {"Ge": "4 O at 1.75 Å [GeO₄ tetrahedron]", "Sb": "6 O (3 at 2.01 and 3 at 2.73 Å) [SbO₃ trigonal pyramid]", "O": "1 Ge at 1.75 Å and 2 Sb at 2.01 and 2.73 Å"}, "shortest_distances_of_other_pairs_Å": {"Ge–Sb": 3.49, "Sb–Sb": 3.82}, "lowest_mixture_of_other_formulas": [{"formula": "Sb2O3", "space_group": "Fd-3m", "share_of_atoms": 0.526, "formation_energy_eV_per_atom": -1.406, "structure_is_from": "the Materials Project"}, {"formula": "GeO2", "space_group": "P4_2/mnm", "share_of_atoms": 0.474, "formation_energy_eV_per_atom": -1.818, "structure_is_from": "the Materials Project"}], "energy_above_that_mixture_meV_per_atom": 8}, "notes_on_the_results": {"notes": ["Through its 4 O, Ge shares corners with 8 Sb. Through its 6 O, Sb shares edges with 3 Sb, and corners with 6 Ge.", "The formation energy is relative to diamond Ge, rhombohedral Sb and O₂ molecules.", "The relaxed crystal is itself among the listed phases, one from the Materials Project, and the Materials Project or the COD lists a sample in its space group.", "No moments survive from a start with parallel spins.", "The band gap is indirect, from H to a point near k = (0.73, 0.07, 0). At their nearest, the two edges' k-points lie 0.16 Å⁻¹ apart. The least direct gap lies at a point near k = (0.8, 0, 0). Here k is in the reciprocal axes of the conventional cell."]}, "run_times": {"relaxation_and_ground_state": ["The learned potential PET-MAD, first guess at the structure, which DFT may not use (38 atoms): 11 s on 4 vCPUs (Intel Xeon).", "r²SCAN single point, 3 runs (38 atoms): from 23 s (3×3×3 k-mesh) to 37 s (3×3×3 k-mesh, spin-polarised) on 4 vCPUs (AMD EPYC), summing to 95 s.", "r²SCAN relaxation (38 atoms, 3×3×3 k-mesh, 5 steps): 9 s on 16 vCPUs (AMD EPYC).", "r²SCAN single point with band energies, 3 runs (38 atoms, 3×3×3 k-mesh): from 15 s (bands at 11 k-points) to 23 s (bands at 23 k-points) on 16 vCPUs (AMD EPYC), summing to 54 s.", "r²SCAN+SOC single point with band energies (38 atoms, 3×3×3 k-mesh, bands at 9 k-points): 36 s on 16 vCPUs (AMD EPYC).", "Together these used 33 vCPU-minutes."]}}